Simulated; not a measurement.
{"formula": "C12H12Cl2N2Zn", "space_group": "P2_1/m", "property": "electric field gradients and quadrupole couplings", "method": {"name": "r²SCAN+rVV10", "program": "dft", "known_error": "In our tests on 74 crystals, 83 quadrupole couplings of various elements lay typically 10% from the measured ones, and within 25% four times in five, though small ones can be far off."}, "notes": ["The gradients are for atoms at rest. Vzz is the tensor's principal value of largest size. A coupling is the size of eQVzz/h, for the isotope's tabulated quadrupole moment Q (Stone, IAEA, INDC(NDS)-0833, 2021). A site's number counts its element's sites in the structure's order.", "Our tests had no ²H, and no ¹⁴N in a molecule. Where water or a CH₃, NH₃ or NH₄ group turns, a measured coupling is an average, and can be far smaller.", "The remaining notes are on the crystal's structure and ground state.", "In a crystal of molecules, the gap in r²SCAN+rVV10 was typically 35 to 45% narrower than by G₀W₀ in our tests."], "caution": "Some of these results are doubtful; see the notes after them.", "values": {"sites": {"N": {"Vzz_1e21_V_per_m2": -6.05, "asymmetry": 0.13, "isotope": "14N", "quadrupole_coupling_size_MHz": 2.99, "highest_NQR_line_MHz": 2.34}, "H1": {"Vzz_1e21_V_per_m2": 2.74, "asymmetry": 0.03, "isotope": "2H", "quadrupole_coupling_size_MHz": 0.189, "highest_NQR_line_MHz": 0.144}, "H2": {"Vzz_1e21_V_per_m2": 2.84, "asymmetry": 0.04, "isotope": "2H", "quadrupole_coupling_size_MHz": 0.196, "highest_NQR_line_MHz": 0.149}, "H3": {"Vzz_1e21_V_per_m2": 2.75, "asymmetry": 0.03, "isotope": "2H", "quadrupole_coupling_size_MHz": 0.19, "highest_NQR_line_MHz": 0.144}, "H4": {"Vzz_1e21_V_per_m2": 2.96, "asymmetry": 0.06, "isotope": "2H", "quadrupole_coupling_size_MHz": 0.204, "highest_NQR_line_MHz": 0.156}, "H5": {"Vzz_1e21_V_per_m2": 2.74, "asymmetry": 0.04, "isotope": "2H", "quadrupole_coupling_size_MHz": 0.19, "highest_NQR_line_MHz": 0.144}, "H6": {"Vzz_1e21_V_per_m2": 2.79, "asymmetry": 0.08, "isotope": "2H", "quadrupole_coupling_size_MHz": 0.193, "highest_NQR_line_MHz": 0.148}, "Zn": {"Vzz_1e21_V_per_m2": 4.44, "asymmetry": 0.51, "isotope": "67Zn", "quadrupole_coupling_size_MHz": 13.1, "highest_NQR_line_MHz": 3.76}, "C1": {"Vzz_1e21_V_per_m2": 0.95, "asymmetry": 0.32}, "C2": {"Vzz_1e21_V_per_m2": 3.17, "asymmetry": 0.81}, "C3": {"Vzz_1e21_V_per_m2": 2.83, "asymmetry": 0.16}, "C4": {"Vzz_1e21_V_per_m2": 2.36, "asymmetry": 0.96}, "C5": {"Vzz_1e21_V_per_m2": 4.19, "asymmetry": 0.05}, "C6": {"Vzz_1e21_V_per_m2": 3.09, "asymmetry": 0.22}, "Cl1": {"Vzz_1e21_V_per_m2": 11.5, "asymmetry": 0.13, "Vzz_axis": "towards a neighbouring Zn", "isotope": "35Cl", "quadrupole_coupling_size_MHz": 22.7, "highest_NQR_line_MHz": 11.4}, "Cl2": {"Vzz_1e21_V_per_m2": 11.8, "asymmetry": 0.06, "Vzz_axis": "towards a neighbouring Zn", "isotope": "35Cl", "quadrupole_coupling_size_MHz": 23.2, "highest_NQR_line_MHz": 11.6}}}, "structure": {"cell": {"a": 7.424, "b": 11.218, "c": 7.893, "beta": 108.59}, "sites": [["N", "4f", 0.2176, 0.1315, 0.4341], ["H", "4f", 0.0582, 0.0006, 0.7924], ["H", "4f", 0.0738, 0.6351, 0.2526], ["H", "4f", 0.1457, 0.5165, 0.1416], ["H", "4f", 0.2887, 0.6547, 0.5553], ["H", "4f", 0.4971, 0.5621, 0.8322], ["H", "4f", 0.5212, 0.1595, 0.8524], ["Zn", "2e", 0.1009, 0.25, 0.233], ["C", "4f", 0.0848, 0.5385, 0.2471], ["C", "4f", 0.2047, 0.0123, 0.421], ["C", "4f", 0.3031, 0.5589, 0.5652], ["C", "4f", 0.327, 0.1841, 0.5857], ["C", "4f", 0.4182, 0.5063, 0.721], ["C", "4f", 0.4317, 0.117, 0.732], ["Cl", "2e", 0.2575, 0.25, 0.0373], ["Cl", "2e", 0.7885, 0.25, 0.12]], "relaxed_in": "r²SCAN+rVV10", "starting_structure": "a measured one from the Crystallography Open Database"}, "ground_state": {"method": "r²SCAN+rVV10", "program": "dft", "energy_above_hull_meV_per_atom": 150, "magnetic_order": "none"}, "notes_on_the_results": {"notes": ["By Löwdin's projections, Cl1's p orbital along the axis of Vzz holds 1.80 electrons, and the two across it 1.96 each on average; Cl2's p orbital along the axis of Vzz holds 1.79 electrons, and the two across it 1.96 each on average. These counts move charge from anions to cations, so they compare only between sites with like neighbours, and to about 0.03 electron. In our tests an imbalance of under 0.2 electron followed the gradient poorly.", "Where the asymmetry is near 1, Vzz's sign and axis say little.", "The remaining notes are on the crystal's structure and ground state.", "Its volume ends 6% smaller than in the measured structure from which it began. The calculation leaves out thermal and zero-point expansion."]}, "run_times": {"this_property": ["r²SCAN+rVV10 single point with electric field gradients (58 atoms, 60 k-points): 30 s on 16 vCPUs (Intel Xeon).", "r²SCAN+rVV10 single point (58 atoms, 60 k-points): 49 s on 16 vCPUs (Intel Xeon).", "Together these used 21 vCPU-minutes."]}}